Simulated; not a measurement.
{"formula": "Nb2Se", "space_group": "C2/m", "property": "plasma frequency and Fermi velocity", "method": {"name": "r²SCAN", "program": "The DFT code and BoltzTraP2 26.3.1", "known_error": "In our tests on 28 metals, its plasma frequencies missed the measured ones by 13% in the median and were mostly too high, most of all in the magnets Fe and FeSn, at 1.7 and 2.6 times the measured."}, "notes": ["BoltzTraP2 interpolated the bands from 1840 irreducible k-points. The sums over the Fermi surface are at 300 K, without spin–orbit coupling. The plasma frequency is Drude's, unscreened. All electrons are taken to have one mean free path λ, which isn't calculated. Correlations that make electrons heavier are left out."], "values": {"plasma_frequency_eV": 2.44, "rms_fermi_velocity_1e5_m_per_s": 2.88, "resistivity_times_mean_free_path_1e-16_ohm_m2": 26.2, "lowest_plasma_frequency_eV": 2.14, "highest_plasma_frequency_eV": 2.74, "resistivity_times_mean_free_path_along_best_axis_1e-16_ohm_m2": 21.9, "resistivity_times_mean_free_path_along_worst_axis_1e-16_ohm_m2": 31.1}, "structure": {"cell": {"a": 14.044, "b": 3.434, "c": 9.349, "beta": 92.41}, "sites": [["Nb", "4i", 0.0849, 0, 0.3979], ["Nb", "4i", 0.2173, 0, 0.1222], ["Nb", "4i", 0.2564, 0, 0.623], ["Nb", "4i", 0.414, 0, 0.3545], ["Se", "4i", 0.14, 0, 0.8596], ["Se", "4i", 0.4235, 0, 0.8146]], "relaxed_in": "r²SCAN", "starting_structure": "a measured one from the Crystallography Open Database"}, "ground_state": {"method": "r²SCAN", "program": "dft", "energy_above_hull_meV_per_atom": 0, "magnetic_order": "none"}, "notes_on_the_results": {"notes": ["The plasma frequency is 2.74 eV along b, 2.40 at 3° from a and 2.14 at 3° from the normal to the ab plane, with a root mean square of 2.44.", "The resistivity times λ is 21.9 × 10⁻¹⁶ Ω m² along b, 27.3 at 12° from the normal to the bc plane and 31.1 at 12° from c, with a harmonic mean of 26.2."]}, "run_times": {"this_property": ["r²SCAN single point with band energies, 8 runs (12 atoms, 225 k-points): from 13 s (bands at 111 k-points) to 61 s (bands at 920 k-points) on 16 vCPUs (AMD EPYC), summing to 4.1 min.", "BoltzTraP2, band interpolation and Boltzmann transport, 4 runs (12 atoms): from 3 s (8 bands, 111 irreducible k-points) to 15 s (9 bands, 1,840 irreducible k-points) on 4 vCPUs (AMD EPYC), summing to 25 s.", "Together these used 68 vCPU-minutes."]}}